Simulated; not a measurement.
{"step": "CH3CH(CH3)CH3* → CH3C(CH3)CH3* + H*", "face": "tetragonal WSi₂(112)", "about": "Part of a network of reactions for the thermal atomic layer deposition of WSi2 on itself. The slab was cut from the crystal at rev-vdW-DF2's lattice (a = 3.226, c = 7.858 Å), and is 8.4 Å thick, with its lowest 57% of atoms held and Si outermost. In rev-vdW-DF2 it had the lowest surface energy of 19 endings of 9 low-index faces that aren't polar, each in its smallest cell, at chemical potentials midway between those of the film's equilibria with its two neighbouring solids. In rev-vdW-DF2's tests of this slab with Cl, CO and an adatom, a finer k-mesh than the energies' moved an energy of adsorption by up to 0.005 eV (0.3%), a wider cell (where the site was the same) by 0.04 eV (2.4%), and more held layers by 0.09 eV (5.5%), where the percentages are of those energies' mean size. Its outer atoms shift off their symmetric places, in patterns that lie within 0.02 eV a cell of one another. The film is taken to be this form of the crystal, though it may grow in another, or be amorphous.", "method": "Plane-wave PAW DFT in our DFT code. rev-vdW-DF2 made the structures and vibrations, from starts that learned potentials proposed, and r²SCAN+rVV10, optB88-vdW and RPBE are single points on those structures. optB88-vdW is close kin to rev-vdW-DF2, so their agreement shows little, and RPBE has no dispersion, so it binds large fragments too weakly. A star marks what is adsorbed. Each fragment is alone in its cell on a clean face, where a film that grows is crowded and rough. Energies are electronic, with no zero-point energy unless they say so. The slab is W24Si60, with its lowest 48 atoms held, in a cell of 1.24 nm² by 27.5 Å, with a dipole correction. Its k-mesh is 2×2 shifted for structures and 3×3 for energies, which are extrapolated from a Gaussian smearing of 0.2 eV. Each energy had a search for lower electronic states. rev-vdW-DF2's also tested for a magnet, and the other methods have spin only where it found one. Wavenumbers are with the slab held still, so by the reduced mass the stretch of a bond to one of its atoms is too low, by up to about half where that atom is much the lighter. Reactants and products are each at their lowest found, and apart, from runs that aren't among those timed here. Free molecules and solids were relaxed in rev-vdW-DF2 too, in cells and meshes of their own, and each method has one cutoff for them and the slab. Atoms count as bonded within 1.22 times the sum of their covalent radii plus 0.1 Å, and hollows of different stacking aren't told apart.", "search": "The learned potential PET-MAD began 18 scans and 40 guesses with the bonds half made, and refined the lowest, which it also tried at 24 other places. Another learned potential climbed from 32 copies of the lowest tops. DFT tried 4 of the lowest paths, and a lower one may exist. Moves between sites and conformers are taken to be faster than the step. One calculator jumped between all these structures, which is the likely cause of any warning on its trajectory's energy.", "known_errors": ["Against 15 barriers of small molecules on Ru, Rh, Ir and NiAl, derived from measurements (three are those of functionals that match molecular beams, one of them RPBE), the mean absolute error was 0.41 eV (46% of the mean size) in rev-vdW-DF2, 0.50 (55%) in r²SCAN+rVV10, 0.35 (39%) in optB88-vdW and 0.16 (18%) in RPBE. On average rev-vdW-DF2 put the 7 from the gas 0.56 eV (77%) too low, the 5 splittings on the surface 0.29 eV (31%) too low and the 3 recombinations 0.28 eV (22%) too high. In rev-vdW-DF2, 29 differences between them of over 0.2 eV (0.87 on average) were 58% off, and 86% had the right sign. So rev-vdW-DF2 missed our pass mark (0.2 eV and 25%, with differences under 50% off and 85% right in sign). RPBE met it. Trends between faces are barely tested. No measured case had a halogen, a precursor or a large ligand, or was on Mo or a silicide.", "A random 162 steps were searched again on PET-MAD alone, about three times as hard and from another seed. In rev-vdW-DF2 its top was over 0.1 eV lower (about 14% of a typical barrier) in 24, and that much higher in 11. Only 10 of the lower ones were converged saddles that lead to the products, and those were at most 0.5 eV lower.", "As a test of the program alone, VASP made r²SCAN+rVV10 single points on the same structures for 1099 steps of smaller fragments without spin. Its barriers differed from our DFT code's by a mean 0.004 eV (0.6% of their mean size), and by at most 0.03."], "outcome": "The top is a saddle that was converged on DFT's forces, with a negative curvature along its mode. DFT relaxations from its two sides gave the structures before and after it. Those could stop at 0.05 eV/Å, so either may be a shelf and no true minimum.", "top_above_the_reactants_eV": {"rev-vdW-DF2": 1.35, "r²SCAN+rVV10": 1.32, "optB88-vdW": 1.46, "RPBE": 1.64, "range": "0.32 eV, 22% of their mean size (0.14 eV without RPBE)"}, "top_above_the_free_molecule_eV": {"rev-vdW-DF2": 0.94, "r²SCAN+rVV10": 0.92, "optB88-vdW": 0.96, "RPBE": 1.84, "range": "0.92 eV, 79% of their mean size (0.04 eV without RPBE)", "signs": "agree"}, "reaction_energy_eV": {"rev-vdW-DF2": -0.85, "r²SCAN+rVV10": -1.01, "optB88-vdW": -0.83, "RPBE": -0.57, "range": "0.44 eV, 54% of their mean size (0.18 eV without RPBE)", "signs": "agree"}, "rates": {"about": "By transition-state theory, at kT/h over the highest in free energy of the top and the two sides, with no tunnelling, diffusion or count of equivalent paths. Where two fragments meet, a constant is per site, and is to be multiplied by both coverages. The adsorbate's atoms vibrate harmonically on a rigid slab, with imaginary modes and those under 50 cm⁻¹ raised to that, which understates the entropy of what is loosely bound.", "°C": [200, 300, 400], "forward": {"rev-vdW-DF2_zero_point_change_to_the_top_eV": -0.16, "rev-vdW-DF2_prefactor_over_the_top_at_300_°C_per_s": "6.1e+11", "log10_rate_constant_per_s": {"rev-vdW-DF2": [-0.9, 1.3, 2.9], "r²SCAN+rVV10": [-0.7, 1.5, 3.1], "optB88-vdW": [-2.1, 0.4, 2.1], "RPBE": [-4.0, -1.2, 0.7], "range": [3.3, 2.7, 2.4], "range_without_RPBE": [1.4, 1.1, 1.0]}}, "backward": {"rev-vdW-DF2_zero_point_change_to_the_top_eV": -0.06, "rev-vdW-DF2_prefactor_over_the_top_at_300_°C_per_s": "1.6e+13", "log10_rate_constant_per_s": {"rev-vdW-DF2": [-9.6, -5.6, -2.8], "r²SCAN+rVV10": [-11.1, -6.8, -3.8], "optB88-vdW": [-10.6, -6.4, -3.5], "RPBE": [-9.8, -5.7, -2.9], "range": [1.5, 1.2, 1.0], "range_without_RPBE": [1.5, 1.2, 1.0]}}, "from_the_gas": {"about": "Of an ideal gas that is trapped at every collision, and then either leaves or takes this step, on 15 sites a nm².", "collisions_per_site_and_s_at_10_Pa": [11000.0, 9600.0, 8900.0], "log10_chance_per_collision": {"rev-vdW-DF2": [-12.4, -10.7, -9.5], "r²SCAN+rVV10": [-12.2, -10.5, -9.3], "optB88-vdW": [-12.6, -10.9, -9.6], "RPBE": [-22.0, -18.7, -16.3], "range": [9.8, 8.2, 7.0], "range_without_RPBE": [0.4, 0.4, 0.3]}}}, "in_rev-vdW-DF2": {"apart": {"CH3CH(CH3)CH3*": "no bond to the slab", "CH3C(CH3)CH3*": "C to 1 Si", "H*": "H to 1 Si"}, "along_the_path": {"before": {"eV_against_the_top_on_the_structures_mesh": -1.29, "parting_C5–H6_Å": 1.12, "bonded": "no bond to the slab"}, "top": {"eV_against_the_top_on_the_structures_mesh": 0.0, "parting_C5–H6_Å": 1.52, "bonded": "C to 1 Si; H to 1 Si"}, "after": {"eV_against_the_top_on_the_structures_mesh": -1.54, "parting_C5–H6_Å": 3.36, "bonded": "C to 1 Si; H to 1 Si"}}, "at_the_top": {"bonds_to_the_slab_Å": {"C5–Si(s)": [2.29], "H6–Si(s)": [1.67]}, "own_bonds_Å": {"C1–C5": 1.52, "C5–C7": 1.53, "C5–C11": 1.54}, "bader_charge_e": -0.38, "bader_charges_e": {"C1": 0.02, "C5": -0.2, "C7": 0.02, "C11": 0.01}, "work_function_eV": {"clean": 4.63, "with_it": 4.06}, "largest_move_of_a_slab_atom_Å": 0.44, "wavenumbers_cm-1": "1187i 32 62 67 173 197 216 235 261 297 371 376 429 751 808 913 935 941 986 1006 1096 1176 1201 1341 1347 1374 1412 1419 1422 1435 1439 1450 1545 2889 2916 2920 2969 2975 2980 2997 3001 3009", "structure_Å": "C1 0.00 0.00 2.79; H2 0.05 0.00 3.89; H3 -0.04 -1.04 2.44; H4 -0.94 0.49 2.49; C5 1.22 0.72 2.24; H6 0.49 1.10 0.96; C7 1.29 2.19 2.65; H8 1.42 2.25 3.74; H9 0.38 2.74 2.37; H10 2.16 2.69 2.18; C11 2.51 0.00 2.67; H12 2.59 0.07 3.77; H13 3.41 0.46 2.24; H14 2.50 -1.07 2.40; Si(s) 1.65 0.33 0.03"}}, "notes": ["In RPBE the reactant lies above the free molecule at this structure, so that method's rates here mean little.", "No barrier was sought between the gas and its adsorbed state."], "run_times": ["a search for a fragment's poses with the learned potential PET-MAD (98 atoms): 1,252 s on 16 vCPUs (Intel Xeon).", "a search for a step's saddles with the learned potential PET-MAD (98 atoms): 1,558 s on 16 vCPUs (AMD EPYC).", "rev-vdW-DF2 search for a saddle and its ends in our DFT code, with the learned potential PET-MAD choosing the steps, 2 runs (98 atoms): 537 to 3,133 s each on 16 vCPUs (Intel Xeon).", "rev-vdW-DF2 relaxation of a slab in our DFT code (84 atoms): 26 s on 16 vCPUs (AMD EPYC).", "rev-vdW-DF2 single point on a slab in our DFT code, with a search for lower electronic states, 3 runs (84 to 98 atoms): 15 to 634 s each on 16 vCPUs (AMD EPYC, Intel Xeon).", "r²SCAN+rVV10 single point on a slab in our DFT code, with a search for lower electronic states, 2 runs (84 to 98 atoms): 90 to 263 s each on 16 vCPUs (AMD EPYC, Intel Xeon).", "optB88-vdW single point on a slab in our DFT code, with a search for lower electronic states, 2 runs (84 to 98 atoms): 30 to 115 s each on 16 vCPUs (AMD EPYC, Intel Xeon).", "RPBE single point on a slab in our DFT code, with a search for lower electronic states, 2 runs (84 to 98 atoms): 39 to 72 s each on 16 vCPUs (AMD EPYC, Intel Xeon).", "searches for saddles and their ends with a learned potential, and not DFT (98 atoms): 22 s on one shared H100.", "rev-vdW-DF2 force constants of an adsorbate by finite differences in our DFT code, 3 runs (98 atoms): 445 to 1,648 s each on 16 vCPUs (AMD EPYC, Intel Xeon)."]}